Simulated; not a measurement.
{"material": "amorphous SiO₂/largely crystalline HfO₂ with an oxide layer of 75% Ta and 25% Ca", "family": "dipole layers between amorphous silica and largely crystalline hafnia", "design": {"dopant": "Ca", "codopant": "Ta", "share": 75}, "added_cations_1e14_per_cm2": {"Ca": 1.81, "Ta": 5.44}, "method": "Learned potentials made this structure. NEP89 quenched the two films, and PET-MAD relaxed them, and then, with every mass set to 25 u, melted the middle of the stack at 5000 K, held it at 3200 K for 4.5 ps, cooled it to 1400 K in 9 ps and then to 100 K, and relaxed it. r²SCAN at 500 eV (PAW, Γ point, dipole correction) then relaxed it for up to 12 steps, towards 0.12 eV/Å. Atoms tagged 0 stayed where the potentials put them, and those tagged 2 moved as one body. The undoped stacks' and crystalline oxides' values were calculated beforehand in the DFT code, with the same PAW files. A threshold shift is the vacuum step of a blank, which is the same stack with a layer of HfO₂, less this stack's.", "check_against_measurements": "This method missed its check: for six elements, differences between mean shifts were 0.32 V off, where 0.25 was allowed and predicting no change gives 0.44. That supports a large change's direction, and not its size. The other quantities are unchecked. No measured shift was compared for Ca.", "limits": "There is no silicon channel, gate metal or fixed charge, and the layer was put at the interface by hand. The potentials have no explicit long-range electrostatics. PET-MAD's energies favour large dipoles more than r²SCAN's do, so it probably exaggerates differences between layers. The slab's free faces can set its gap. The melt's height is fixed by an assumed volume for each oxide, which the added thickness mostly repeats.", "note": "This is one small glass. Its step scatters from glass to glass by 0.6 to 1.2 V, depending on the layer, so only the mean of many is a prediction. A state's shares are as the DFT code divides it among the atoms, and another division would give other shares.", "zero_of_the_shifts": "The blank only adds HfO₂ to HfO₂, which should shift nothing, yet its vacuum step lies 0.26 ± 0.05 V from that of the stack with no layer, for an unknown cause. So the zero of these shifts is unsure by about that much, and those from the blank were mostly more negative than the measured ones.", "threshold_shift_of_all_cells_V": {"mean": -0.268, "standard_error": 0.07, "cells": 128, "mean_from_the_stack_with_no_layer": -0.003}, "r2SCAN": {"vacuum_step_hafnia_less_silica_eV": -0.765, "slab_gap_eV": 3.531, "highest_filled_state_shares": {"O": 0.94, "Si": 0.0, "Hf": 0.05, "Ta": 0.0, "Ca": 0.0}, "lowest_empty_state_shares": {"O": 0.37, "Si": 0.01, "Hf": 0.06, "Ta": 0.56, "Ca": 0.01}, "threshold_shift_V": -0.843, "largest_force_left_eV_per_angstrom": 0.105, "dopants": {"Ca": {"effective_coordination_number": 5.1, "oxygen_bond_angstrom": 2.375, "share_of_its_oxygens_on_Si": 0.0, "share_of_its_oxygens_on_Hf": 0.82}, "Ta": {"effective_coordination_number": 4.89, "oxygen_bond_angstrom": 1.942, "share_of_its_oxygens_on_Si": 0.24, "share_of_its_oxygens_on_Hf": 0.6}}, "Si_O_Si_bridges": 44, "oxygens_on_one_Si": 8, "O_O_bonds": 0}, "structure_from_the_learned_potentials": {"cell_angstrom": [10.5, 10.5, 29.0], "elements": "O O O Si O Si O Si O O O Si Si O Si O Si O O Si O O O Si Si O O O Si Si O Si O Si O Si O Si O Si O O Si O Si O O O O Si O O O O O O O O O O Si O Si O Si O O O O O Si O Hf Hf O Hf O O O O O O Hf O Hf Hf O Hf O Hf O O O O O Hf Hf Hf O O Hf O Hf O O O O Hf Hf O O O Hf O O O Hf O O Hf O O O Hf O O O O O O Hf O Hf O O O Hf O O Hf O O Hf O Ta O O O O Ta O O Ca Ta O Ta O O O O O O O Ca O Ta O O Ta", "tags": "1110100110100011111010010000001110010101011001001011010100111100100011102221121221221211112211121112121211212121221211222122212121112122121212211111111111111111111111111", "positions_angstrom": [[2.907, 5.623, 9.801], [4.888, 1.908, 12.113], [4.542, 0.495, 9.651], [3.048, 6.274, 8.275], [5.987, 6.18, 9.792], [3.704, 4.766, 5.809], [3.866, 1.414, 7.32], [4.618, 0.556, 11.262], [0.58, 9.231, 11.923], [5.513, 8.206, 5.195], [6.021, 7.775, 12.346], [8.765, 9.824, 6.127], [5.03, 0.634, 8.136], [2.208, 0.648, 5.371], [2.126, 9.367, 11.396], [8.29, 8.715, 11.421], [5.671, 7.389, 8.81], [4.866, 1.36, 14.564], [8.521, 1.534, 9.611], [8.962, 6.721, 6.318], [0.288, 4.059, 15.768], [8.94, 5.704, 7.598], [10.147, 10.12, 5.283], [2.602, 7.595, 13.681], [7.987, 1.631, 8.114], [7.657, 6.452, 5.348], [0.04, 3.918, 8.755], [5.44, 9.821, 7.245], [5.764, 9.775, 5.638], [8.961, 4.293, 8.395], [3.129, 0.114, 11.735], [6.668, 8.803, 11.277], [0.824, 1.301, 9.088], [3.611, 1.467, 5.719], [2.461, 5.691, 5.206], [5.444, 7.641, 13.869], [8.666, 0.412, 7.317], [8.898, 1.863, 11.133], [1.766, 6.825, 7.453], [0.847, 10.185, 8.93], [6.324, 6.992, 7.392], [7.815, 4.329, 9.602], [3.372, 4.234, 10.578], [6.371, 1.542, 8.187], [6.106, 6.777, 5.786], [9.332, 0.505, 11.864], [8.414, 3.063, 7.465], [5.112, 5.533, 5.383], [2.022, 9.424, 9.775], [1.471, 6.856, 5.844], [6.253, 8.623, 9.702], [9.971, 9.604, 9.598], [4.819, 0.511, 5.043], [4.031, 6.865, 13.953], [8.879, 8.308, 6.723], [4.977, 3.936, 10.249], [3.632, 4.993, 7.43], [3.628, 3.132, 5.397], [2.9, 8.209, 12.193], [10.25, 2.788, 11.054], [9.656, 9.578, 11.199], [5.977, 10.227, 11.702], [1.202, 9.896, 5.789], [1.726, 8.403, 5.31], [6.41, 4.758, 10.361], [1.096, 9.805, 7.394], [4.09, 7.516, 8.473], [7.354, 10.024, 5.31], [7.54, 2.284, 11.879], [2.297, 3.14, 10.012], [0.744, 2.794, 9.736], [10.402, 6.494, 5.577], [4.105, 9.441, 23.523], [9.362, 9.436, 23.535], [5.252, 0.688, 23.957], [5.58, 4.086, 18.667], [1.533, 4.251, 20.35], [0.325, 2.436, 22.139], [3.244, 7.999, 18.1], [5.577, 5.94, 22.138], [5.248, 4.191, 23.952], [4.837, 0.124, 16.811], [4.101, 5.938, 23.523], [8.108, 2.437, 21.952], [6.68, 9.956, 15.906], [1.443, 0.688, 22.421], [8.365, 7.651, 18.25], [1.521, 7.62, 16.912], [6.742, 2.482, 17.995], [7.901, 6.067, 19.686], [0.328, 9.438, 22.14], [8.103, 5.94, 21.952], [1.64, 7.677, 20.35], [6.759, 4.274, 20.279], [4.563, 9.583, 19.472], [1.438, 7.687, 22.417], [1.982, 4.324, 16.821], [2.537, 9.299, 19.681], [9.817, 1.134, 16.669], [2.812, 0.693, 23.896], [0.017, 5.813, 14.787], [0.005, 7.683, 23.95], [0.443, 6.004, 19.91], [5.247, 7.689, 23.954], [5.488, 3.645, 13.903], [5.256, 9.111, 14.592], [8.066, 0.689, 23.914], [7.825, 6.982, 16.484], [4.102, 2.438, 23.525], [7.947, 8.62, 15.416], [2.85, 5.935, 21.934], [7.224, 10.035, 17.924], [1.439, 4.186, 22.418], [2.856, 9.449, 21.935], [9.663, 0.354, 19.281], [5.583, 9.441, 22.144], [5.727, 0.763, 18.706], [1.207, 2.564, 18.173], [2.808, 4.19, 23.891], [9.36, 2.434, 23.535], [0.323, 5.935, 22.135], [6.635, 7.852, 20.131], [8.062, 7.689, 23.909], [6.693, 4.189, 22.434], [0.004, 4.185, 23.953], [1.215, 5.983, 18.093], [2.855, 2.436, 21.934], [2.502, 8.783, 14.947], [2.808, 7.69, 23.886], [1.908, 0.736, 19.981], [8.336, 9.29, 19.634], [7.043, 5.356, 17.876], [9.357, 5.934, 23.534], [7.009, 0.519, 20.257], [8.062, 4.188, 23.908], [8.111, 9.446, 21.953], [2.644, 2.698, 19.701], [0.009, 0.686, 23.955], [9.467, 7.44, 20.283], [6.697, 0.69, 22.438], [4.613, 2.239, 19.558], [5.582, 2.439, 22.145], [6.692, 7.69, 22.435], [9.402, 4.773, 19.493], [3.431, 0.088, 15.331], [10.194, 7.275, 16.107], [3.172, 4.049, 12.218], [9.225, 5.768, 13.128], [2.093, 6.067, 15.806], [6.523, 2.067, 13.51], [2.218, 0.533, 16.642], [5.909, 7.798, 17.032], [8.472, 2.48, 19.779], [3.662, 2.873, 13.709], [8.496, 5.339, 15.508], [0.532, 0.74, 17.902], [7.917, 3.353, 14.112], [2.561, 1.268, 14.082], [1.047, 9.313, 18.139], [1.259, 6.766, 13.538], [7.387, 0.972, 14.794], [4.849, 6.03, 19.165], [6.814, 4.979, 11.919], [8.69, 3.053, 16.195], [3.499, 3.932, 18.174], [7.588, 5.171, 13.635], [3.086, 3.651, 15.266], [6.497, 6.559, 14.546], [5.104, 7.76, 18.681]]}, "structure_after_r2SCAN": {"cell_angstrom": [10.5, 10.5, 29.0], "elements": "O O O Si O Si O Si O O O Si Si O Si O Si O O Si O O O Si Si O O O Si Si O Si O Si O Si O Si O Si O O Si O Si O O O O Si O O O O O O O O O O Si O Si O Si O O O O O Si O Hf Hf O Hf O O O O O O Hf O Hf Hf O Hf O Hf O O O O O Hf Hf Hf O O Hf O Hf O O O O Hf Hf O O O Hf O O O Hf O O Hf O O O Hf O O O O O O Hf O Hf O O O Hf O O Hf O O Hf O Ta O O O O Ta O O Ca Ta O Ta O O O O O O O Ca O Ta O O Ta", "tags": "1110100110100011111010010000001110010101011001001011010100111100100011102221121221221211112211121112121211212121221211222122212121112122121212211111111111111111111111111", "positions_angstrom": [[2.896, 5.64, 9.793], [4.961, 1.952, 12.023], [4.555, 0.468, 9.646], [3.048, 6.274, 8.275], [5.997, 6.206, 9.79], [3.704, 4.766, 5.809], [3.866, 1.414, 7.32], [4.691, 0.563, 11.247], [0.683, 9.239, 11.899], [5.513, 8.206, 5.195], [6.109, 7.766, 12.254], [8.765, 9.824, 6.127], [5.03, 0.634, 8.136], [2.208, 0.648, 5.371], [2.222, 9.37, 11.347], [8.367, 8.725, 11.381], [5.676, 7.406, 8.802], [4.965, 1.341, 14.42], [8.587, 1.517, 9.582], [8.962, 6.721, 6.318], [0.428, 4.121, 15.625], [8.94, 5.704, 7.598], [10.147, 10.12, 5.283], [2.716, 7.57, 13.527], [7.987, 1.631, 8.114], [7.657, 6.452, 5.348], [0.04, 3.918, 8.755], [5.44, 9.821, 7.245], [5.764, 9.775, 5.638], [8.961, 4.293, 8.395], [3.231, 0.087, 11.775], [6.749, 8.824, 11.221], [0.864, 1.328, 9.047], [3.611, 1.467, 5.719], [2.461, 5.691, 5.206], [5.541, 7.633, 13.774], [8.666, 0.412, 7.317], [8.972, 1.844, 11.098], [1.766, 6.825, 7.453], [0.898, 10.216, 8.919], [6.324, 6.992, 7.392], [7.812, 4.332, 9.579], [3.395, 4.251, 10.536], [6.371, 1.542, 8.187], [6.106, 6.777, 5.786], [9.41, 0.503, 11.858], [8.414, 3.063, 7.465], [5.112, 5.533, 5.383], [2.108, 9.498, 9.739], [1.471, 6.856, 5.844], [6.304, 8.645, 9.656], [10.045, 9.614, 9.597], [4.819, 0.511, 5.043], [4.137, 6.844, 13.826], [8.879, 8.308, 6.723], [4.982, 3.952, 10.161], [3.632, 4.993, 7.43], [3.628, 3.132, 5.397], [3.016, 8.156, 12.024], [10.312, 2.78, 11.044], [9.745, 9.577, 11.196], [6.068, 10.251, 11.666], [1.202, 9.896, 5.789], [1.726, 8.403, 5.31], [6.408, 4.767, 10.317], [1.096, 9.805, 7.394], [4.09, 7.516, 8.473], [7.354, 10.024, 5.31], [7.591, 2.281, 11.774], [2.327, 3.156, 9.974], [0.778, 2.808, 9.711], [10.402, 6.494, 5.577], [4.251, 9.572, 23.318], [9.508, 9.567, 23.33], [5.398, 0.819, 23.752], [5.731, 4.21, 18.45], [1.661, 4.36, 20.141], [0.472, 2.567, 21.933], [3.391, 8.124, 17.878], [5.723, 6.071, 21.933], [5.394, 4.322, 23.747], [4.985, 0.183, 16.653], [4.247, 6.068, 23.317], [8.254, 2.567, 21.747], [6.818, 9.948, 15.77], [1.589, 0.819, 22.215], [8.533, 7.749, 18.054], [1.646, 7.728, 16.716], [6.903, 2.596, 17.798], [8.043, 6.197, 19.491], [0.474, 9.569, 21.935], [8.249, 6.071, 21.746], [1.794, 7.79, 20.148], [6.886, 4.401, 20.07], [4.714, 9.694, 19.289], [1.584, 7.818, 22.211], [2.108, 4.438, 16.686], [2.688, 9.408, 19.486], [10.003, 1.165, 16.489], [2.958, 0.824, 23.691], [0.145, 5.849, 14.618], [0.151, 7.813, 23.745], [0.598, 6.124, 19.728], [5.393, 7.819, 23.748], [5.582, 3.635, 13.883], [5.342, 9.108, 14.472], [8.212, 0.819, 23.708], [8.015, 7.039, 16.307], [4.248, 2.568, 23.32], [8.086, 8.654, 15.184], [2.997, 6.066, 21.728], [7.393, 10.129, 17.748], [1.585, 4.317, 22.213], [3.003, 9.58, 21.73], [9.808, 0.484, 19.122], [5.729, 9.572, 21.938], [5.89, 0.876, 18.516], [1.388, 2.644, 17.973], [2.954, 4.32, 23.686], [9.506, 2.565, 23.33], [0.469, 6.066, 21.93], [6.795, 7.988, 19.932], [8.208, 7.82, 23.703], [6.839, 4.32, 22.229], [0.151, 4.316, 23.748], [1.356, 6.107, 17.913], [3.001, 2.567, 21.729], [2.6, 8.796, 14.75], [2.955, 7.821, 23.68], [2.054, 0.842, 19.776], [8.498, 9.393, 19.461], [7.179, 5.476, 17.668], [9.503, 6.065, 23.329], [7.163, 0.656, 20.062], [8.208, 4.318, 23.703], [8.258, 9.577, 21.747], [2.799, 2.812, 19.516], [0.155, 0.816, 23.75], [9.601, 7.572, 20.104], [6.843, 0.82, 22.232], [4.76, 2.333, 19.338], [5.728, 2.569, 21.939], [6.838, 7.82, 22.23], [9.542, 4.911, 19.303], [3.574, 0.079, 15.192], [10.312, 7.325, 15.917], [3.232, 4.075, 12.17], [9.327, 5.779, 12.958], [2.198, 6.152, 15.62], [6.614, 2.082, 13.416], [2.384, 0.479, 16.544], [6.092, 7.93, 16.844], [8.616, 2.614, 19.59], [3.751, 2.896, 13.643], [8.644, 5.354, 15.353], [0.695, 0.807, 17.752], [8.027, 3.37, 13.958], [2.647, 1.322, 14.032], [1.127, 9.362, 18.004], [1.371, 6.754, 13.333], [7.501, 1.001, 14.682], [5.011, 6.17, 18.977], [6.817, 4.959, 11.871], [8.851, 3.047, 16.002], [3.637, 4.087, 18.031], [7.704, 5.197, 13.524], [3.222, 3.705, 15.193], [6.605, 6.573, 14.456], [5.255, 7.895, 18.478]]}, "run_times": ["melt and quench of 2 cells with the learned potential PET-MAD, 64 runs (169 atoms): 2,121 to 4,996 s each on 4 vCPUs (AMD EPYC, Intel Xeon).", "r²SCAN relaxation, 128 runs (169 atoms): 104 to 1,045 s each on 16 vCPUs (AMD EPYC, Intel Xeon).", "HSE06 single point, 4 runs (169 atoms): 406 to 755 s each on 16 vCPUs (AMD EPYC)."]}